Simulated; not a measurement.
{"formula": "VAs", "space_group": "Cmcm", "property": "plasma frequency and Fermi velocity", "method": {"name": "r²SCAN", "program": "The DFT code and BoltzTraP2 26.3.1", "known_error": "In our tests on 28 metals, its plasma frequencies missed the measured ones by 13% in the median and were mostly too high, most of all in the magnets Fe and FeSn, at 1.7 and 2.6 times the measured."}, "notes": ["BoltzTraP2 interpolated the bands from 220 irreducible k-points. The sums over the Fermi surface are at 300 K, without spin–orbit coupling. The plasma frequency is Drude's, unscreened. All electrons are taken to have one mean free path λ, which isn't calculated. Correlations that make electrons heavier are left out.", "These are the figures of the magnetic order that is given, and can change much with that order.", "The remaining notes are on the crystal's structure and ground state.", "r²SCAN can give a metal moments that are too large, or that the real one lacks, and can choose the wrong order."], "structure": {"cell": {"a": 3.324, "b": 8.936, "c": 11.975}, "sites": [["V", "4c", 0, 0.1228, 0.25], ["V", "8f", 0, 0.4282, 0.1091], ["As", "4c", 0, 0.8327, 0.25], ["As", "8f", 0, 0.1416, 0.0466]], "relaxed_in": "r²SCAN", "starting_structure": "a calculated one from the Alexandria database"}, "values": {"plasma_frequency_eV": 1.85, "rms_fermi_velocity_1e5_m_per_s": 1.89, "resistivity_times_mean_free_path_1e-16_ohm_m2": 29.2, "lowest_plasma_frequency_eV": 1.56, "highest_plasma_frequency_eV": 2.07, "resistivity_times_mean_free_path_along_best_axis_1e-16_ohm_m2": 24.1, "resistivity_times_mean_free_path_along_worst_axis_1e-16_ohm_m2": 39.9}, "ground_state": {"method": "r²SCAN", "program": "dft", "energy_above_hull_meV_per_atom": 128, "magnetic_order": "antiferromagnetic"}, "notes_on_the_results": {"notes": ["The plasma frequency is 2.07 eV along c, 1.89 along a and 1.56 along b, with a root mean square of 1.85. On their own k-mesh, these sums have 0.54 states per eV and atom at the Fermi level.", "The resistivity times λ is 24.1 × 10⁻¹⁶ Ω m² along c, 27.6 along a and 39.9 along b, with a harmonic mean of 29.2.", "The remaining notes are on the crystal's structure and ground state.", "The crystal lies 128 meV per atom above another structure of this formula, one from the Materials Project in space group Cmcm too but 10% larger in volume."]}, "run_times": {"this_property": ["r²SCAN single point with band energies, 3 runs (12 atoms, 480 k-points, spin-polarised): from 54 s (bands at 96 k-points) to 95 s (bands at 320 k-points) on 16 vCPUs (Intel Xeon), summing to 4.0 min.", "BoltzTraP2, band interpolation and Boltzmann transport, 2 runs (12 atoms): 4 s (14 bands, 96 irreducible k-points) and 6 s (16 bands, 220 irreducible k-points) on 4 vCPUs (AMD EPYC).", "Together these used 65 vCPU-minutes."]}}